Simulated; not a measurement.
{"formula": "CdPa2NpO8", "space_group": "I-4m2", "property": "refractive index and optical absorption", "method": {"name": "r²SCAN by independent particles, moved to HSE06's gap, without excitons, local fields, phonons or spin–orbit coupling", "program": "dft", "known_error": "We have no test on magnets, and in our tests on 54 other crystals with direct gaps over 1.2 eV, it missed the refractive index measured below the gap by 3% on average."}, "notes": ["Spin–orbit coupling, which is left out, splits a partly filled f shell, and may change the gap and this spectrum markedly.", "The onsets share the error of HSE06's gap. We have no test on such magnets, and in our tests on four magnetic dioxides of actinides HSE06 missed the measured gap by 0.3 eV on average.", "The remaining notes are on the crystal's structure and ground state.", "Few compounds of Pa have been made, so a missing competing phase is likelier than usual.", "A partly filled 5f shell has several states in r²SCAN, and a calculation can end in one that is up to 0.1 eV per atom above the lowest, with another gap and another ranking of the magnetic orders.", "The ground state's moments on neptunium are the spins alone, without the orbital moments that spin–orbit coupling brings. The real moments on neptunium, and their order, may be quite different, or they may vanish.", "r²SCAN puts the filled 5f levels of neptunium too high and the empty ones too low, so the real gap may be much wider than r²SCAN's, as it was by 1.5 to 2 eV in our tests of three dioxides.", "With spin–orbit coupling a gap in r²SCAN is usually too narrow, so it needn't be nearer the real one than the gap without.", "r²SCAN can choose the wrong magnetic order, or give one to a crystal that really has none."], "caution": "Some of these results are doubtful; see the notes after them.", "structure": {"cell": {"a": 5.396, "c": 10.745}, "sites": [["Cd", "2a", 0, 0, 0], ["Pa", "2b", 0, 0, 0.5], ["Pa", "2c", 0, 0.5, 0.25], ["Np", "2d", 0, 0.5, 0.75], ["O", "16j", 0.2374, 0.2444, 0.3724]], "relaxed_in": "r²SCAN", "starting_structure": "a calculated one from the Alexandria database"}, "values": {"refractive_index_at_long_wavelengths": 2.18, "electronic_permittivity": 4.74, "refractive_index_at_589_nm": 2.23, "birefringence_at_long_wavelengths": 0.003, "birefringence_at_589_nm": 0.003, "abbe_number": 30, "onset_of_direct_absorption_at_1_per_μm_eV": 3.48, "onset_above_band_gap_eV": 0.14, "onset_of_direct_absorption_at_10_per_μm_eV": 5.5, "direct_absorption_at_589_nm_per_μm": 0, "efficiency_of_an_ideal_solar_cell_0.5_μm_thick_by_direct_absorption_percent": 1.0}, "ground_state": {"method": "r²SCAN", "program": "dft", "energy_above_hull_meV_per_atom": 0, "magnetic_order": "antiferromagnetic", "kind_of_order_is_decided_in_this_method": false}, "notes_on_the_results": {"notes": ["Every transition is moved up by 2.00 eV, which makes the least direct gap 3.34 eV, as in HSE06. That is also its band gap.", "The transition across r²SCAN's least direct gap is forbidden or nearly so: its Kane energy 2|p|²/m is under 0.01 eV. The first transition at that point whose mean Kane energy is 1 eV or more lies 2.71 eV higher.", "The polarisations' onsets lie close together: their spread, from where one reaches 1 per μm to where all do, is 0.07 eV.", "Up to 10 eV, the mean ε₂, smoothed by 0.1 eV, has peaks of 0.84 at 4.3 eV and 6.3 at 6.7 eV.", "The shift exceeds the gap that it corrects, so the strength of the absorption near the edge is uncertain. Where that absorption is strong, the index is uncertain too, even at long wavelengths. In a magnet one shift for all transitions is crude, and those within an ion's own shell, which colour many such crystals, are missing. With Pa and Np, spin–orbit coupling could lower the edge by anything from almost nothing to about 1.2 eV, and no value from this spectrum is corrected for that. If p, d or f levels of Pa and Np form a band edge, spin–orbit coupling mixes them, which can brighten a weak or forbidden transition, though not one that parity forbids. r²SCAN misplaces the f levels of Pa and Np, so the transitions from or to them are unreliable.", "The order of its spins splits polarisations that the given structure makes alike, so the spread of the onsets is unsure, and the birefringence may owe something to that order.", "The remaining notes are on the crystal's structure and ground state.", "The magnetic order is undecided, since the lowest states are too close to rank with confidence.", "The gap depends on the order: in r²SCAN and on the same k-points, another state, with a net moment of 3.0 μB per formula unit, has a gap that is 0.11 eV narrower."]}, "run_times": {"this_property": ["HSE06 single point with band energies, 2 runs (24 atoms, 36 k-points, bands at 4 k-points, spin-polarised): 7.3 to 8.2 min each on 16 vCPUs (Intel Xeon).", "PBEsol+U single point, 2 runs (24 atoms, 8 k-points, spin-polarised): 13 to 58 s each on 4 vCPUs.", "PBEsol+U search for the lowest filling of the orbitals (24 atoms, 8 k-points, spin-polarised, light settings): 2.5 min on 4 vCPUs (Intel Xeon).", "r²SCAN single point with independent-particle optics, 2 runs (24 atoms, 128 k-points, spin-polarised): 1.7 min (1 k-point for the optics, 103 empty bands) and 22 min (141 empty bands, k·p interpolation between the k-points) on 16 vCPUs (Intel Xeon).", "Together these used 11 vCPU-hours."]}}